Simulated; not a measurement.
{"formula": "Y3Ir2PtSn3", "space_group": "P-62m", "property": "Mössbauer parameters", "of": {"nucleus": "193Ir"}, "method": {"name": "r²SCAN", "program": "dft", "known_error": "These runs use's own PAW data, which differ from the ground state's."}, "notes": ["Spin–orbit coupling is left out, which can move the gradients at and beside Ir, Pt and Sn. In our tests it moved some heavy elements' by next to nothing, and Bi's in Bi₂Se₃ by over half."], "structure": {"cell": {"a": 7.477, "c": 3.95}, "sites": [["Y", "3f", 0.4057, 0, 0], ["Ir", "2d", "1/3", "2/3", 0.5], ["Pt", "1a", 0, 0, 0], ["Sn", "3g", 0.7359, 0, 0.5]], "relaxed_in": "r²SCAN", "starting_structure": "a calculated one from the Open Quantum Materials Database"}, "values": {"sites": {"Ir": {"isomer_shift_mm_per_s": 0.7, "quadrupole_splitting_mm_per_s": 6.62, "Vzz_1e21_V_per_m2": 42.9, "asymmetry": 0, "Vzz_axis": "along c"}}}, "ground_state": {"method": "r²SCAN", "program": "dft", "energy_above_hull_meV_per_atom": 37, "magnetic_order": "none"}, "notes_on_the_results": {"notes": ["The parameters are for atoms at rest. Velocities are for the γ ray of 73 keV. The splitting has the sign of eQVzz, for the ground level's tabulated quadrupole moment Q of +751 mb (Stone, IAEA, INDC(NDS)-0833, 2021).", "By Löwdin's projections in the DFT code, Ir's d orbitals hold 8.21 electrons, and dxy + dx²−y² − (dxz + dyz)/2 − dz² is −0.03, with z along the axis of Vzz. These counts move charge from anions to cations, so they compare only between sites with like neighbours, and to about 0.03 electron. A positive imbalance makes Vzz more positive, but uneven p orbitals, which aren't counted, often outweigh it.", "The isomer shift is against Ir metal, from the density at the nucleus by a straight line that is fitted to the measured shifts of 7 sites. So few sites make the known error itself unsure, and five of them are complex ions, which we calculated in salts of our own choice."]}, "run_times": {"this_property": ["r²SCAN single point with electric field gradients (9 atoms, 2,541 k-points): 2.8 min on 4 vCPUs (Intel Xeon).", "r²SCAN single point with electric field gradients on a coarser k-mesh as a check (9 atoms, 1,296 k-points): 50 s on 4 vCPUs (Intel Xeon).", "r²SCAN single point (9 atoms, 637 k-points): 36 s on 4 vCPUs (AMD EPYC).", "Together these used 17 vCPU-minutes."]}}